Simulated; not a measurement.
{"formula": "ZrPt2Ag", "space_group": "P4/mmm", "property": "optical response and colour of a metal", "method": {"name": "r²SCAN", "program": "dft", "known_error": "In our tests on 21 metals, its reflectance near 633 nm missed the measured one by 4 percentage points in the median, but by 19 to 28 in copper, TiN and AuAl₂, and in an earlier test by 38 in VN."}, "notes": ["The spectrum is that of independent particles, without local fields or spin–orbit coupling. The free electrons' damping isn't calculated, but taken as 0.1 eV. The transitions between bands are smeared by 0.1 eV, and their lifetimes, which would smooth peaks and dips, are left out.", "A reflectance is a flat surface's at normal incidence, and the colour is that of its mirror reflection in daylight. They and ε are means over polarisations. The film is free-standing and has that mean ε, and the sunlight is AM1.5G. The sphere is far smaller than the wavelength, and a value for a range is a mean over photon energy. The dip is the lowest clear local minimum from 390 to 750 nm, and its place is only rough.", "r²SCAN puts the filled d bands of Ag too high, so any transitions from them begin too low, in a true metal by some tenths of an eV.", "The lowest plasmon is taken as the first energy at which ε₁ rises through zero with an ε₂ under 2, or under 5 if that zero is sharp. The strongest peak of energy loss can lie far higher. Over 8 eV ε₁ often grazes zero, so the plasmon can be many eV wide, and another zero could have counted. Its energy hasn't been tested against measurement."], "values": {"unscreened_plasma_energy_of_free_electrons_eV": 4.77, "least_unscreened_plasma_energy_over_polarisations_eV": 3.92, "polarisation_of_plasmon_and_onset": "across c", "lowest_plasmon_eV": 10.19, "interband_onset_eV": 0.32, "reflectance_percent": {"450 nm": 50, "550 nm": 55, "633 nm": 48, "650 nm": 46}, "permittivity_at_633_nm": {"ε1": 19, "ε2": 18}, "dip_in_reflectance": {"wavelength_nm": 400, "reflectance_percent": 45}, "interband_ε2": {"0.5 eV": 6.8, "0.75 eV": 6.5, "1 eV": 11, "1.25 eV": 16, "1.5 eV": 16, "2 eV": 20, "3 eV": 15, "5 eV": 13}, "colour_CIELAB": {"L*": 78, "a*": -6, "b*": 3, "C*": 7}, "sunlight_absorbed_by_an_opaque_piece_percent": 49, "daylight_through_a_10_nm_film_percent": 16, "width_of_hyperbolic_range_eV": 0.04, "absorption_of_a_small_sphere_in_water_um2_per_um3": {"400 to 700 nm": 10, "700 to 1350 nm": 5.8}, "mean_interband_ε2_from_800_to_2500_nm": 12}, "structure": {"cell": {"a": 3.466, "c": 5.733}, "sites": [["Zr", "1a", 0, 0, 0], ["Pt", "2h", 0.5, 0.5, 0.2511], ["Ag", "1b", 0, 0, 0.5]], "relaxed_in": "r²SCAN", "starting_structure": "a calculated one from the Alexandria database"}, "ground_state": {"method": "r²SCAN", "program": "dft", "energy_above_hull_meV_per_atom": 75, "magnetic_order": "none"}, "notes_on_the_results": {"notes": ["The free electrons' plasma energy is 4.77 eV (5.1 across c and 3.9 along c). The plasmon is given for light polarised across c, where the crystal conducts best. That polarisation's ε₁ first rises through zero at 1.07 eV, but with an ε₂ of 13 that is too damped to count as a plasmon. The lowest zero that is sharp, or has little loss, is the plasmon at 10.19 eV.", "Up to 8 eV, the mean ε₂ of the transitions between bands has local peaks of 18 at 1.4 eV, 28 at 2.3 eV and 21 at 3.6 eV. For light polarised across c, the ε₂ of the transitions between bands first reaches 1 at 0.32 eV. A clear window, in which it stays under 1 just above the plasmon, is looked for only where the plasmon lies under 5 eV.", "At 633 nm, depending on the polarisation, it reflects 46% across c and 52% along c, a contrast of 6 points.", "Between 0.5 and 5 eV, a small sphere of it in water absorbs with its most prominent peak at 1.16 eV, where its cross-section for each volume is 6.4 μm² per μm³ and ε is 2.0 + 12i for the polarisation that absorbs most. By 5 eV that cross-section has risen further, to 38. The sphere's plasmon needs ε₁ near −3.5 and a small ε₂.", "From 2.34 eV to 3.04 eV, ε₁ is negative for one polarisation and positive for another, and that is the widest of several such stretches. But to count as hyperbolic it has to be larger in size than ε₂ in both, and no such range is 0.05 eV wide. Within that stretch it comes nearest at 2.72 eV, where ε is 5.8 + 17i across c and −5.8 + 17i along c."]}, "run_times": {"this_property": ["r²SCAN single point with independent-particle optics (4 atoms, 810 k-points, 405-point k-mesh for the optics, 72 bands, k·p interpolation between the k-points): 47 s on 4 vCPUs (Intel Xeon)."]}}